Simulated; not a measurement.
{"property": "binding of a point defect to a dislocation", "host": "AlSb", "host_structure": "zinc-blende", "dislocation": "90° Shockley partial", "burgers_vector": "1/6⟨112⟩, 2.52 Å long", "line": "⟨110⟩", "glide_plane": "{111}", "core": "Sb core", "form": "glide set, with the double-period reconstruction", "defect": "As in place of Al", "series": ["Substitutes for Al, and its vacancy, at the 90° Shockley partial (Sb core; double period) in AlSb, by defect", "As in place of Al at the dislocations of AlSb, by dislocation"], "definition": "The defect's energy in the perfect crystal less that at its best place found at the core, each over the same cell without it, so that a positive value means attraction. The defect is defined by the atoms added and removed, and may take any shape. The main value has the Fermi level 40% of the way up each method's own gap, which is about as near to the middle as the clean cores stay neutral in both r²SCAN and HSE06, and on each side the charge that HSE06 makes stable there, among those found. The cores' own bands keep their filling. The guest has left its site and is bonded to Al, as when it changes places with a neighbour, both at the core and in the perfect crystal. No start had the guest and that neighbour far apart, which may be lower still.", "cell": "A periodic cell of 576 atoms, 17.5 Å long along the line, has two straight dislocations of opposite sign, joined by a ribbon of intrinsic stacking fault. Each lies 21 Å from the nearest other, and the cell was strained to cancel its mean stress, except along the line. The two cores are chemically unlike, and can carry opposite charges, which shifts each one's electrostatic potential. One dislocation takes the defect.", "method": "Plane-wave PAW DFT in our DFT code, at 0 K, with no vibrations or spin–orbit coupling. Every run has a cutoff of 330 eV (the middle of its fade, and below the program's default for many elements), with our DFT code's larger frozen core for Sb, and Gaussian smearing of 0.01 eV. r²SCAN relaxed the structures, at its own lattice. The values in HSE06 and a dielectric-dependent r²SCAN hybrid (9.7% exact exchange, which is 1/ε∞ in r²SCAN) are single points on those. Each supercell's energy follows our DFT code's search for lower electronic states, magnetic ones included. The reference is a perfect supercell of 576 atoms with the same length along the line. Forces are under 0.02 eV/Å, at the k-point (¼, ¼, ¼). Charged cells have Kumagai and Oba's correction, with r²SCAN's static permittivity (a mean of 11.6), and the two cells are aligned by the potential at the atoms farthest from the cores. A charge counts only where our own test finds its carriers bound to the defect, and not spread through the cell or along a core. A carrier that only a hybrid's own relaxation would trap is missed.", "search": "At the core the learned potential PET-MAD made 65 relaxations, from unlike sites and from random leaps. At each charge of the main search another learned potential relaxed 45 starts. DFT relaxed 69 structures: the lowest of those and some sites picked for their strain or bonding, and at other charges its own lowest and some with a bond opened, and some for their likeness to the crystal's best, and some in or beside the form in which the clean core traps a pair of carriers, and some in which the guest had changed places with a neighbour, on selected bonds only. The perfect crystal was searched likewise, with 27 in DFT.", "known_errors": "This kind of calculation missed its small check against measurements. In Si, r²SCAN binds neutral O 44% and neutral B 90% more strongly than measured, and neutral Au 53% more weakly, though measurements average over sites. A weaker check of sites, mostly against images of nitride alloys, passed with 9 of 10: in eight cases in GaN, AlN and diamond (four from one experiment) r²SCAN puts the solute on the observed side of the core, as its size alone would, and in GaN it picks the dislocation that gathers more Al, but not the one that gathers more Mg. Binding energies in other hosts, and the charge levels, are unchecked. In 15 repeats, a cell with 1.8 times the atoms changed r²SCAN's binding by 0.025 eV (3%) on average, and by up to 0.08 eV (20%) for a charged dopant in GaAs. In 5, a longer line changed it by 0.016 eV (1%) on average. In 29 random cases, two searches from different seeds, one twice as wide and neither with exchanges of atoms, gave main values within 0.05 eV in 25. For a vacancy and an interstitial in SiC they differed by 0.6 and 0.7 eV (19 and 66%). In 6 cases the energy at some charge differed by over 0.1 eV, so the other charges and the levels are less sure. On 67 bindings in 14 semiconductors, r²SCAN in VASP differed by 0.024 eV (2%) on average, and at most by 0.18 eV (43%), for Cu in InP. That leaves out five in which VASP ended in another spin state, and those in which it gave no value. In 58 tests of r²SCAN, PBEsol and RPBE on small cells, these settings gave forces within 0.5% of those at 600 eV with the default cores.", "doubts": ["A charged defect's binding here includes the electrostatic potential of a charged line, which depends on the distance to the other core, and in a real crystal on its screening.", "Some of these results are doubtful; see the notes after them."], "charge": {"at_the_core": -2, "in_the_perfect_crystal": 1}, "binding_energy_eV": {"r²SCAN": 1.67, "HSE06": 1.42, "dielectric-dependent r²SCAN hybrid": 1.51}, "agreement": "All find attraction. They span 0.25 eV, or 16% of their mean size.", "by_charge": {"+2": {"r²SCAN at the core": "leaves holes in a band", "r²SCAN in the perfect crystal": "3 Al + 1 Sb at 2.56–2.70 Å, 0.0 μB"}, "+1": {"r²SCAN at the core": "3 Al + 1 Sb at 2.45–2.74 Å, 1.0 μB, and metastable, as freeing carriers to a band gains 0.19 eV", "r²SCAN in the perfect crystal": "3 Al + 1 Sb at 2.50–2.84 Å, 1.0 μB"}, "0": {"r²SCAN at the core": "3 Al + 1 Sb at 2.48–2.75 Å, 0.0 μB", "r²SCAN in the perfect crystal": "3 Al + 1 Sb at 2.45–2.94 Å, 0.0 μB", "binding_eV": {"r²SCAN": 0.8, "HSE06": 0.75}}, "−1": {"r²SCAN at the core": "3 Al + 1 Sb at 2.47–2.75 Å, 1.0 μB", "r²SCAN in the perfect crystal": "3 Al + 1 Sb at 2.43–2.86 Å, 1.0 μB", "binding_eV": {"r²SCAN": 1.98, "HSE06": 1.95}}, "−2": {"r²SCAN at the core": "3 Al + 1 Sb at 2.46–2.91 Å, 0.0 μB", "r²SCAN in the perfect crystal": "3 Al + 1 Sb at 2.41–2.93 Å, 0.0 μB", "binding_eV": {"r²SCAN": 3.25, "HSE06": 3.26}}, "−3": {"r²SCAN at the core": "3 Al + 1 Sb at 2.46–2.91 Å, 1.0 μB, but not stable while the clean core is neutral, so the core itself may hold these carriers", "r²SCAN in the perfect crystal": "not calculated"}}, "charge_levels": {"about": "Transitions between the charges that count, in eV above the perfect crystal's valence edge, so with no shallow, hydrogen-like ones. HSE06 has only the charges that r²SCAN makes stable, or nearly so, in or near its gap, at the core or in the crystal. The core's are given only within the window in which the clean core stays neutral, as judged by the clean array's bands and by opening a bond to trap two carriers. Here it's narrowed by a deeper trap, which separate runs found by relaxing a guest's charged form without the guest.", "r²SCAN": {"crystal's_gap": 1.52, "in_the_perfect_crystal": {"+2/+1": 0.12, "+1/0": 0.53, "0/−2": 1.43}, "window": [0.31, 0.63], "at_the_core": "none found", "binding_eV_with_the_Fermi_level_at_the_window's_ends": [0.78, 1.64]}, "HSE06": {"crystal's_gap": 1.79, "in_the_perfect_crystal": {"+2/+1": 0.35, "+1/0": 0.73, "0/−2": 1.63}, "window": [0.31, 0.85], "at_the_core": {"0/−2": 0.38}, "binding_eV_with_the_Fermi_level_at_the_window's_ends": [0.28, 1.7]}}, "by_place": {"about": "r²SCAN's binding at each unlike place that it relaxed, with the charge 0 there and in the perfect crystal. In the crystal the guest has changed places with a neighbour, so a place where it has kept its site is omitted, unless that is the best. Where the guest has left its site, x and y are its own, and the volume is that site's.", "columns": ["x from the core's middle (Å)", "y", "the clean site's volume (% over the crystal's)", "nearest atoms", "binding (eV)"], "rows": [[3.8, -0.5, 1.9, "3 Al + 1 Sb at 2.48–2.75 Å", 0.8], [3.1, -0.7, 4.6, "2 Al + 2 Sb at 2.49–2.97 Å", 0.74], [-2.1, -4.5, -1.8, "3 Al + 1 Sb at 2.43–2.78 Å", 0.31], [1.4, 0.7, 1.9, "3 Sb + 1 Al at 2.59–2.86 Å", -0.21]]}, "structures_in_r²SCAN": {"about": "Of the main states. Atoms are given in Å from the guest, with z along the line, and at the core y normal to {111}. The crystal's nearest neighbours are 2.68 Å apart. A Löwdin charge depends on its basis, and suits only a comparison of the two places.", "clean_core": {"period_ang": 8.74, "in_8.74_ang_of_line": {"rings_of_3_4_5_or_7_atoms": {"5": 4, "7": 8}, "atoms_without_their_four_usual_neighbours": {"Sb bonded to 3 Al and 1 Sb": 4}}, "shortest_and_longest_bonds_ang": {"Al–Sb": [2.61, 2.79], "Sb–Sb": [2.9, 2.9]}, "least_and_greatest_bond_angle_deg": [95, 133]}, "at_the_core": {"ang_from_the_core's_middle": 3.6, "side": "level with its middle", "clean_site's_Voronoi_volume_percent_over_the_crystal's": 1.9, "clean_site's_neighbours": {"Sb": 4}, "electron's_potential_energy_at_the_clean_site_over_the_far_atoms'_eV": -0.53, "nearest_atoms": "3 Al + 1 Sb at 2.46–2.91 Å", "ang_off_its_site": 4.31, "host_atoms_that_moved_over_0.3_bonds": 5, "Lowdin_charge_e": -0.28, "moment_added_to_the_cell_muB": 0.0, "charge_correction_eV": 0.22, "shape": "The guest has left its site and is bonded to Al, as when it changes places with a neighbour. The clean site is the one that it has left.", "atoms": ["As 0.00 0.00 0.00", "Al 1.12 0.91 1.99", "Al 1.12 0.89 -2.01", "Al 0.25 -2.51 0.01", "Sb -2.85 0.61 0.03", "Sb -2.60 -0.23 -2.72", "Sb -2.21 -3.49 0.10", "Sb -0.04 -0.22 -4.14", "Sb 0.02 0.00 4.19", "Sb 0.63 3.58 2.13", "Sb 0.58 3.53 -2.23", "Sb 3.67 0.04 2.13", "Sb 3.67 0.02 -2.20", "Sb 1.51 -3.55 2.13", "Sb 1.50 -3.61 -2.12", "Al -0.69 4.46 -0.05", "Sb -3.26 3.52 -0.06"]}, "in_the_perfect_crystal": {"nearest_atoms": "3 Al + 1 Sb at 2.50–2.84 Å", "ang_off_its_site": 2.99, "host_atoms_that_moved_over_0.3_bonds": 1, "Lowdin_charge_e": -0.24, "moment_added_to_the_cell_muB": 1.0, "guest's_Hirshfeld_moment_muB": 0.23, "charge_correction_eV": 0.05, "shape": "The guest has left its site and is bonded to Al, as when it changes places with a neighbour.", "atoms": ["As 0.00 0.00 0.00", "Al -1.34 0.94 -1.89", "Al 2.31 0.94 0.20", "Al -0.12 -2.49 0.20", "Sb -1.34 0.95 2.32", "Sb -0.13 0.09 -4.12", "Sb 3.64 0.10 -1.95", "Sb 1.12 -3.47 -1.95", "Sb 3.60 0.10 2.40", "Sb 1.10 -3.42 2.40", "Sb -1.39 3.63 -1.91", "Sb 2.35 3.63 0.25", "Sb -3.89 0.10 -1.90", "Sb -2.64 -3.42 0.25", "Sb -0.09 0.06 4.78", "Sb -1.43 3.84 2.47", "Sb -4.10 0.06 2.47"]}}, "notes_on_the_results": {"doubts": ["Atoms over two bonds from the defect moved by up to 1.8 Å, so the core has shifted or been rebuilt, and the value holds for one defect in each 17 Å of line."]}, "run_times": ["r²SCAN relaxation of the host alone in the dipole's cell, with a search for lower electronic states, in our DFT code (576 atoms): 659 s on 32 vCPUs (AMD EPYC).", "a search of a defect's sites and shapes, with the learned potential PET-MAD, 2 runs (576 atoms): 228 to 230 s each on 16 vCPUs (AMD EPYC, AMD EPYC 9755).", "r²SCAN relaxation of the defect in the dipole's cell, with a search for lower electronic states, in our DFT code, 69 runs (576 atoms): 41 to 228 s each on one H100.", "relaxations with a learned potential, and not DFT, 11 runs (576 atoms): 4 to 18 s each on one shared H100.", "r²SCAN relaxation of the host after the guest has left, in the dipole's cell, with a search for lower electronic states, in our DFT code, 9 runs (576 atoms): 37 to 354 s each on one H100.", "HSE06 single point of the defect in the dipole's cell, with a search for lower electronic states, in our DFT code, 6 runs (576 atoms): 74 to 410 s each on one H100.", "HSE06 single point of the host alone in the dipole's cell, with a search for lower electronic states, in our DFT code (576 atoms): 63 s on one H100.", "r²SCAN relaxation of carriers that the clean core traps, in the dipole's cell, with a search for lower electronic states, in our DFT code, 2 runs (576 atoms): 58 to 95 s each on one H100.", "HSE06 single point of carriers that the clean core traps, in the dipole's cell, with a search for lower electronic states, in our DFT code (576 atoms): 68 s on one H100.", "dielectric-dependent r²SCAN hybrid single point of the defect in the dipole's cell, with a search for lower electronic states, in our DFT code (576 atoms): 103 s on one H100.", "dielectric-dependent r²SCAN hybrid single point of the host alone in the dipole's cell, with a search for lower electronic states, in our DFT code (576 atoms): 90 s on one H100.", "r²SCAN relaxation of the host alone in the perfect supercell, with a search for lower electronic states, in our DFT code (576 atoms): 31 s on one H100.", "r²SCAN relaxation of the defect in the perfect supercell, with a search for lower electronic states, in our DFT code, 27 runs (576 atoms): 37 to 147 s each on one H100.", "HSE06 single point of the defect in the perfect supercell, with a search for lower electronic states, in our DFT code, 5 runs (576 atoms): 72 to 81 s each on one H100.", "HSE06 single point of the host alone in the perfect supercell, with a search for lower electronic states, in our DFT code (576 atoms): 67 s on one H100.", "dielectric-dependent r²SCAN hybrid single point of the defect in the perfect supercell, with a search for lower electronic states, in our DFT code (576 atoms): 110 s on one H100.", "dielectric-dependent r²SCAN hybrid single point of the host alone in the perfect supercell, with a search for lower electronic states, in our DFT code (576 atoms): 93 s on one H100."]}